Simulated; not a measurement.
{"formula": "La2PdZn2", "space_group": "C2/m", "property": "orbital make-up of the electronic states", "method": {"name": "r²SCAN, with Löwdin's projections of the states", "program": "our DFT code", "known_error": "In our tests on 61 crystals, our DFT code and VASP agreed within 0.05 eV on a centre and 1 point on a share nine times in ten, but another choice of orbitals often changes a share by 10 to 60% of itself, and typically moves a centre by 0.1 eV, or by 0.3 for an early metal's d and 0.7 for a metal's p."}, "notes": ["Our DFT code projects the states on free atoms' orbitals, made orthogonal by Löwdin's method, and our own script averages over energy, so counts and shares are approximate.", "A shell's centre is the mean energy of the middle 80% of its filled states, over all its element's atoms, and its marks are the means around their 10% and 90% points. Its count includes its share of the bonds, so a formally empty shell has one too.", "In our tests against measurement (in arXiv:1505.05245 and arXiv:2007.11150), r²SCAN put the d states of Zn and Cd 1.6 to 3.2 eV too high.", "Energies are from the Fermi level, and states are counted down to −12 eV, or −17 for La 5d and Zn 3d. A shell may have gaps between its marks, so its centre is a mean and needn't be a level. Weight in a distant band can pull a mark far out, and the centre too.", "Densities of states are of both spins, and are converged to about 5%, except beside narrow peaks and in dips. Those at the Fermi level are averaged over about 0.1 eV, so beside a steep edge they take in its tail.", "The rest of the states lies in shells that aren't named, such as most elements' outer s, or in no orbital, as between the atoms. Most metals' empty p shells aren't projected on, so their neighbours' counts and shares take in part of that weight.", "The d shell of La is wide enough to take in part of the neighbours' states, so its weight in the filled states and at the Fermi level can be too high.", "The f shell of La is empty in the free atom, so its count is mixed in from other states, and its weight in the filled states and at the Fermi level depends much on the projection."], "values": {"filled_shells": {"La 5d": {"electrons_per_atom": 2.5, "centre_eV": -1.73, "lower_mark_eV": -4.9, "upper_mark_eV": -0.2}, "La 4f": {"electrons_per_atom": 0.2, "centre_eV": -1.45, "lower_mark_eV": -4.4, "upper_mark_eV": -0.1}, "Pd 4d": {"electrons_per_atom": 9.3, "centre_eV": -3.24, "lower_mark_eV": -4.2, "upper_mark_eV": -2.4}, "Zn 3d": {"electrons_per_atom": 9.9, "centre_eV": -7.31, "lower_mark_eV": -7.5, "upper_mark_eV": -7.1}}, "states_at_the_fermi_level_per_eV_per_atom": 0.68, "mean_states_per_eV_per_atom_in_ranges_from_the_fermi_level": {"−1.5 to 0 eV": 0.63, "−0.3 to 0 eV": 0.68, "0 to 0.3 eV": 0.65, "0 to 1.5 eV": 0.91}, "shares_at_the_fermi_level_percent": {"La 5d": 60, "La 4f": 7, "Pd 4d": 4, "Zn 3d": 1, "the rest": 29}, "states_at_the_fermi_level_per_eV_per_atom_of_its_element": {"La 5d": 1.02, "La 4f": 0.12, "Pd 4d": 0.13, "Zn 3d": 0.009}}, "structure": {"cell": {"a": 10.229, "b": 4.658, "c": 11.012, "beta": 114.91}, "sites": [["La", "4i", 0.0131, 0, 0.3372], ["La", "4i", 0.204, 0, 0.1164], ["Pd", "4i", 0.2717, 0, 0.6554], ["Zn", "4i", 0.3527, 0, 0.444], ["Zn", "4i", 0.4997, 0, 0.1132]], "relaxed_in": "r²SCAN", "starting_structure": "a calculated one from the Alexandria database"}, "ground_state": {"method": "r²SCAN", "program": "our DFT code", "energy_above_hull_meV_per_atom": 34, "magnetic_order": "none"}, "notes_on_the_results": {"notes": ["Within 1.5 eV of the Fermi level the density of states, per eV and atom and averaged over about 0.1 eV, is highest (1.14) at +0.90 eV. Within 1.5 eV of the Fermi level it is lowest (0.34) at the lower end of that range."]}, "run_times": {"this_property": ["Our DFT code, r²SCAN single point with density of states (10 atoms, 9×9×9 k-mesh, 16×16×16 k-mesh for the density of states): 2.1 min on 16 vCPUs (AMD EPYC)."]}}